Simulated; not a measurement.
{"formula": "Cs2Al2O(PO4)2", "space_group": "P-1", "property": "infrared spectrum", "method": {"name": "r²SCAN, from the harmonic vibrations at Γ and the Born charges", "program": "dft", "known_error": "In our tests of r²SCAN on 200 measured infrared and Raman lines of 41 crystals, half of the frequencies were within 1.6% and nine in ten within 7%, soft ones worst, but no intensity was compared with a measurement."}, "notes": ["By symmetry, the optical modes are 21Ag, seen in Raman spectra alone; and 21Au, seen in infrared spectra alone.", "Only a few kinds of bond are examined in naming a mode's motion, so it may also stretch others.", "The lines are at their harmonic, transverse frequencies. Stability away from Γ wasn't calculated. Intensities are areas, averaged over directions and for a mole of the formula as it's written. A relative one has the largest as 100, and is null where symmetry forbids the line. Only the main shares of the kinetic energy are given.", "The remaining notes are on the crystal's structure and ground state.", "The gap in r²SCAN is typically 20 to 30% too narrow, by our tests."], "caution": "Some of these results are doubtful; see the notes after them.", "values": {"infrared_active_lines": 21, "strongest_line_cm-1": 1008, "its_intensity_km_per_mol": 1954, "total_intensity_km_per_mol": 8906, "highest_polar_longitudinal_frequency_cm-1": 1239, "lines": [{"frequency_cm-1": 39, "symmetry": "Ag", "relative_intensity": null, "raman_active": true, "kinetic_energy": "Cs 80%, O 18%"}, {"frequency_cm-1": 54, "symmetry": "Ag", "relative_intensity": null, "raman_active": true, "kinetic_energy": "Cs 94%"}, {"frequency_cm-1": 61, "symmetry": "Ag", "relative_intensity": null, "raman_active": true, "kinetic_energy": "Cs 97%"}, {"frequency_cm-1": 65, "symmetry": "Au", "relative_intensity": 3, "raman_active": false, "kinetic_energy": "Cs 49%, O 29%"}, {"frequency_cm-1": 73, "symmetry": "Au", "relative_intensity": 3, "raman_active": false, "kinetic_energy": "Cs 48%, O 31%"}, {"frequency_cm-1": 79, "symmetry": "Au", "relative_intensity": 4, "raman_active": false, "kinetic_energy": "Cs 49%, O 31%"}, {"frequency_cm-1": 93, "symmetry": "Ag", "relative_intensity": null, "raman_active": true, "kinetic_energy": "O 68%, Cs 20%", "motion": "turns PO₄ groups"}, {"frequency_cm-1": 105, "symmetry": "Ag", "relative_intensity": null, "raman_active": true, "kinetic_energy": "O 86%", "motion": "turns PO₄ groups"}, {"frequency_cm-1": 125, "symmetry": "Au", "relative_intensity": 1, "raman_active": false, "kinetic_energy": "O 92%", "motion": "turns PO₄ groups"}, {"frequency_cm-1": 136, "symmetry": "Ag", "relative_intensity": null, "raman_active": true, "kinetic_energy": "O 69%, P 20%", "motion": "shifts PO₄ groups"}, {"frequency_cm-1": 160, "symmetry": "Ag", "relative_intensity": null, "raman_active": true, "kinetic_energy": "O 63%, P 30%", "motion": "shifts PO₄ groups"}, {"frequency_cm-1": 183, "symmetry": "Au", "relative_intensity": 0, "raman_active": false, "kinetic_energy": "O 97%", "motion": "turns PO₄ groups"}, {"frequency_cm-1": 209, "symmetry": "Ag", "relative_intensity": null, "raman_active": true, "kinetic_energy": "O 71%, P 18%"}, {"frequency_cm-1": 221, "symmetry": "Au", "relative_intensity": 2, "raman_active": false, "kinetic_energy": "O 96%"}, {"frequency_cm-1": 252, "symmetry": "Au", "relative_intensity": 2, "raman_active": false, "kinetic_energy": "O 95%"}, {"frequency_cm-1": 269, "symmetry": "Au", "relative_intensity": 4, "raman_active": false, "kinetic_energy": "O 86%", "motion": "turns PO₄ groups"}, {"frequency_cm-1": 309, "symmetry": "Ag", "relative_intensity": null, "raman_active": true, "kinetic_energy": "O 71%, P 19%"}, {"frequency_cm-1": 350, "symmetry": "Au", "relative_intensity": 15, "raman_active": false, "kinetic_energy": "O 60%, Al 38%"}, {"frequency_cm-1": 361, "symmetry": "Ag", "relative_intensity": null, "raman_active": true, "kinetic_energy": "O 61%, Al 34%"}, {"frequency_cm-1": 386, "symmetry": "Au", "relative_intensity": 2, "raman_active": false, "kinetic_energy": "O 98%", "motion": "bends PO₄ groups"}, {"frequency_cm-1": 395, "symmetry": "Ag", "relative_intensity": null, "raman_active": true, "kinetic_energy": "O 82%, Al 16%", "motion": "bends PO₄ groups"}, {"frequency_cm-1": 424, "symmetry": "Au", "relative_intensity": 27, "raman_active": false, "kinetic_energy": "O 55%, Al 42%"}, {"frequency_cm-1": 435, "symmetry": "Ag", "relative_intensity": null, "raman_active": true, "kinetic_energy": "O 60%, Al 35%"}, {"frequency_cm-1": 476, "symmetry": "Au", "relative_intensity": 9, "raman_active": false, "kinetic_energy": "O 64%, Al 21%, P 15%", "motion": "bends PO₄ groups"}, {"frequency_cm-1": 520, "symmetry": "Au", "relative_intensity": 20, "raman_active": false, "kinetic_energy": "O 69%, P 22%", "motion": "bends PO₄ groups"}, {"frequency_cm-1": 529, "symmetry": "Ag", "relative_intensity": null, "raman_active": true, "kinetic_energy": "O 86%", "motion": "bends PO₄ groups"}, {"frequency_cm-1": 549, "symmetry": "Ag", "relative_intensity": null, "raman_active": true, "kinetic_energy": "O 71%, P 20%", "motion": "bends PO₄ groups"}, {"frequency_cm-1": 567, "symmetry": "Au", "relative_intensity": 20, "raman_active": false, "kinetic_energy": "O 55%, Al 31%"}, {"frequency_cm-1": 644, "symmetry": "Ag", "relative_intensity": null, "raman_active": true, "kinetic_energy": "Al 81%"}, {"frequency_cm-1": 647, "symmetry": "Au", "relative_intensity": 5, "raman_active": false, "kinetic_energy": "O 47%, P 33%, Al 20%", "motion": "bends PO₄ groups"}, {"frequency_cm-1": 696, "symmetry": "Ag", "relative_intensity": null, "raman_active": true, "kinetic_energy": "O 37%, Al 37%, P 26%", "motion": "stretches Al–O"}, {"frequency_cm-1": 714, "symmetry": "Au", "relative_intensity": 21, "raman_active": false, "kinetic_energy": "O 47%, Al 27%, P 27%", "motion": "bends PO₄ groups"}, {"frequency_cm-1": 717, "symmetry": "Ag", "relative_intensity": null, "raman_active": true, "kinetic_energy": "O 47%, P 28%, Al 26%", "motion": "bends PO₄ groups"}, {"frequency_cm-1": 1001, "symmetry": "Ag", "relative_intensity": null, "raman_active": true, "kinetic_energy": "O 69%, P 30%", "motion": "stretches P–O antisymmetrically"}, {"frequency_cm-1": 1004, "symmetry": "Au", "relative_intensity": 98, "raman_active": false, "kinetic_energy": "O 70%, P 29%", "motion": "stretches P–O antisymmetrically"}, {"frequency_cm-1": 1007, "symmetry": "Ag", "relative_intensity": null, "raman_active": true, "kinetic_energy": "O 68%, P 31%", "motion": "stretches P–O antisymmetrically"}, {"frequency_cm-1": 1008, "symmetry": "Au", "relative_intensity": 100, "raman_active": false, "kinetic_energy": "O 77%", "motion": "stretches Al–O"}, {"frequency_cm-1": 1037, "symmetry": "Ag", "relative_intensity": null, "raman_active": true, "kinetic_energy": "O 96%", "motion": "stretches P–O symmetrically"}, {"frequency_cm-1": 1037, "symmetry": "Au", "relative_intensity": 36, "raman_active": false, "kinetic_energy": "O 89%", "motion": "stretches P–O"}, {"frequency_cm-1": 1102, "symmetry": "Au", "relative_intensity": 11, "raman_active": false, "kinetic_energy": "O 74%, P 21%", "motion": "stretches P–O antisymmetrically"}, {"frequency_cm-1": 1181, "symmetry": "Au", "relative_intensity": 73, "raman_active": false, "kinetic_energy": "O 58%, P 42%", "motion": "stretches P–O antisymmetrically"}, {"frequency_cm-1": 1209, "symmetry": "Ag", "relative_intensity": null, "raman_active": true, "kinetic_energy": "O 57%, P 43%", "motion": "stretches P–O antisymmetrically"}]}, "structure": {"cell": {"a": 4.928, "b": 7.148, "c": 8.073, "alpha": 96.43, "beta": 106.9, "gamma": 108.73}, "sites": [["Cs", "2i", 0.2278, 0.7983, 0.6504], ["Al", "2i", 0.1525, 0.2362, 0.969], ["P", "2i", 0.384, 0.6488, 0.2256], ["O", "1a", 0, 0, 0], ["O", "2i", 0.0893, 0.696, 0.2002], ["O", "2i", 0.2804, 0.4143, 0.1724], ["O", "2i", 0.4001, 0.2643, 0.5876], ["O", "2i", 0.4805, 0.2605, 0.9125]], "relaxed_in": "r²SCAN", "starting_structure": "a calculated one from the Materials Project"}, "ground_state": {"method": "r²SCAN", "program": "dft", "energy_above_hull_meV_per_atom": 0, "magnetic_order": "none"}, "notes_on_the_results": {"notes": ["The second strongest line, at 1004 cm⁻¹, is 98% as strong as the strongest, so a small error could make them change places.", "The Born charges, as means over directions and each element's atoms, are 1.33 for Cs, 2.74 for Al, 3.31 for P and −1.64 for O. A line's dipole needn't follow from the mean Born charges, since their principal values run from −2.69 to −1.08 for O."]}, "run_times": {"this_property": ["r²SCAN DFPT Γ-point phonons, permittivity and Born charges with their ground state (15 atoms, 48 k-points, further k-points of its own for the field's response): 31 s on 16 vCPUs (AMD EPYC)."]}}